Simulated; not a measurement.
{"formula": "Tb2Ti3Ge4", "space_group": "Pnma", "property": "magnetic ground state among collinear orders", "method": {"name": "r²SCAN", "program": "our DFT code", "known_error": "On metals with no moment on V to Ni or in an f shell in our tests, it told rightly whether a magnet has a net moment or is an antiferromagnet in 4 of 7, gave moments to 7 of 18 that have no magnetic order, and made weak magnets' moments several times too large. Its competing phases and elements may have used any of our builds. Put on one zero, their energies agreed within 0.13 meV per atom in nine of ten, but about one magnetic run in fifty ended in another state."}, "notes": ["The moments are spins alone, and a site's is that within a sphere whose radius is about 0.4 of its atom's shortest bond.", "A label such as Ti1 counts that element's sites, in the structure's order.", "Tb is calculated as trivalent, with its 4f electrons held in the core, so their moment and levels are left out. Its PAW file is pslibrary's, regenerated with an added f projector that was set by agreement with VASP.", "r²SCAN can give a metal moments that are too large, or that the real one lacks, and can choose the wrong order."], "caution": "Some of these results are doubtful; see the notes after them.", "structure": {"cell": {"a": 7.012, "b": 13.489, "c": 7.177}, "sites": [["Tb", "8d", 0.0046, 0.0964, 0.1733], ["Ti", "4c", 0.1707, 0.25, 0.5109], ["Ti", "8d", 0.1572, 0.6266, 0.3299], ["Ge", "4c", 0.0414, 0.25, 0.8683], ["Ge", "4c", 0.3111, 0.25, 0.1296], ["Ge", "8d", 0.1746, 0.0426, 0.5443]], "relaxed_in": "r²SCAN", "starting_structure": "a calculated one from the Materials Project"}, "values": {"magnetic_order_without_4f_moments": "ferromagnetic", "kind_of_order_is_decided_in_this_method": true, "net_moment_without_4f_moments_μB_per_formula_unit": 2.4, "magnetisation_without_4f_moments_T": 0.16, "site_moments_without_4f_moments_μB": {"Tb": 0.05, "Ti1": 0.81, "Ti2": 0.44, "Ge1": -0.05, "Ge2": -0.06, "Ge3": -0.05}, "spin_polarisation_at_fermi_level_percent_without_4f_moments": -2, "list_of_orders": [{"order": "parallel spins", "energy_meV_per_magnetic_atom": 0}, {"order": "spins opposed in all of the Ti2–Ti2 pairs at 4.74 Å, none of the Ti1–Ti1 pairs at 4.91 Å and all at 7.16 Å", "energy_meV_per_magnetic_atom": 9.0}, {"order": "spins opposed in half of the Ti2–Ti2 pairs at 4.74 Å, none of the Ti1–Ti1 pairs at 4.91 Å and half at 7.16 Å", "energy_meV_per_magnetic_atom": 13.5}]}, "ground_state": {"method": "r²SCAN", "program": "our DFT code", "energy_above_hull_meV_per_atom": 0}, "notes_on_the_results": {"notes": ["By their coarse meshes of k-points, the list's energies can be several meV off.", "The polarisation is averaged over about 0.1 eV, and is negative since it favours the minority spin.", "This is the lowest state found from 14 collinear starts. The list's distances and energies, per Ti, are from rougher runs with fewer k-points, on the structure relaxed from parallel spins. With the two compared states relaxed and with the full k-points, the best other state lies 9.2 meV per Ti higher. The list leaves out further states, from +17.7 up."]}}